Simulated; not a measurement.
{"formula": "Lu(TeO3)F", "space_group": "P2_1/m", "property": "orbital make-up of the electronic states", "method": {"name": "r²SCAN, with Löwdin's projections of the states", "program": "our DFT code", "known_error": "In our tests on 61 crystals, our DFT code and VASP agreed within 0.05 eV on a centre and 1 point on a share nine times in ten, but another choice of orbitals often changes a share by 10 to 60% of itself, and typically moves a centre by 0.1 eV, or by 0.3 for an early metal's d and 0.7 for a metal's p."}, "notes": ["Our DFT code projects the states on free atoms' orbitals, made orthogonal by Löwdin's method, and our own script averages over energy, so counts and shares are approximate.", "A shell's centre is the mean energy of the middle 80% of its filled states, over all its element's atoms, and its marks are the means around their 10% and 90% points. Its count includes its share of the bonds, so a formally empty shell has one too.", "What a shell has below the lowest energy that is counted, as in the 2s bands of N, O and F, is left out, so its count can be short.", "Energies are from the valence-band top, and states are counted down to −12 eV, or −17 for Te 5s. A shell may have gaps between its marks, so its centre is a mean and needn't be a level. Weight in a distant band can pull a mark far out, and the centre too.", "The shares of the highest filled and the lowest empty state are means over any states that are degenerate with them. Those within 0.3 eV can differ, since a flatter band nearby can outweigh that state.", "The rest of the states lies in shells that aren't named, such as most elements' outer s, or in no orbital, as between the atoms. Most metals' empty p shells aren't projected on, so their neighbours' counts and shares take in part of that weight.", "The d shell of Lu is wide enough to take in part of the neighbours' states, so its weight in the filled states can be too high.", "r²SCAN puts Lu's filled 4f levels too high, so their centre is too shallow.", "These states are calculated without spin–orbit coupling, which would split Lu 4f and Te 5p.", "The remaining notes are on the crystal's structure and ground state.", "The gap in r²SCAN is typically 20 to 30% too narrow, by our tests."], "structure": {"cell": {"a": 4.324, "b": 6.961, "c": 6.717, "beta": 92.51}, "sites": [["Lu", "2e", 0.0379, 0.25, 0.1181], ["Te", "2e", 0.7915, 0.25, 0.6449], ["O", "2e", 0.0777, 0.25, 0.4495], ["O", "4f", 0.038, 0.5666, 0.1767], ["F", "2e", 0.5353, 0.25, 0.1192]], "relaxed_in": "r²SCAN", "starting_structure": "a calculated one, made by putting other elements into a structure from the Materials Project or the Crystallography Open Database and relaxing it with the learned potential PET-OMat"}, "values": {"filled_shells": {"Lu 5d": {"electrons_per_atom": 1.1, "centre_eV": -3.47, "lower_mark_eV": -5.4, "upper_mark_eV": -1.2}, "Lu 4f": {"electrons_per_atom": 14.0, "centre_eV": -1.81, "lower_mark_eV": -2.2, "upper_mark_eV": -1.4}, "Te 5s": {"electrons_per_atom": 1.3, "centre_eV": -7.91, "lower_mark_eV": -9.5, "upper_mark_eV": -0.9}, "Te 5p": {"electrons_per_atom": 1.9, "centre_eV": -3.94, "lower_mark_eV": -5.0, "upper_mark_eV": -1.1}, "O 2p": {"electrons_per_atom": 5.0, "centre_eV": -2.37, "lower_mark_eV": -5.2, "upper_mark_eV": -0.7}, "F 2p": {"electrons_per_atom": 5.6, "centre_eV": -3.77, "lower_mark_eV": -4.9, "upper_mark_eV": -2.7}}, "shares_within_0.3_eV_of_the_valence_band_top_percent": {"O 2p": 72, "Te 5s": 11, "Te 5p": 9, "Lu 4f": 2, "Lu 5d": 1, "F 2p": 1, "the rest": 3}, "shares_within_0.3_eV_of_the_conduction_band_bottom_percent": {"Te 5p": 58, "O 2p": 23, "Lu 5d": 2, "the rest": 16}, "shares_of_the_highest_filled_state_percent": {"O 2p": 74, "Te 5s": 11, "Te 5p": 9, "Lu 4f": 2, "F 2p": 1, "Lu 5d": 1, "the rest": 3}, "shares_of_the_lowest_empty_state_percent": {"Te 5p": 61, "O 2p": 21, "Lu 5d": 2, "the rest": 16}}, "ground_state": {"method": "r²SCAN", "program": "our DFT code", "energy_above_hull_meV_per_atom": 18, "magnetic_order": "none"}, "run_times": {"this_property": ["Our DFT code, r²SCAN single point with density of states (12 atoms, 96 k-points, 936-point k-mesh for the density of states): 50 s on 16 vCPUs (Intel Xeon)."]}}